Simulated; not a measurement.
{"formula": "Fe2Ni5Pt5", "space_group": "C2/m", "property": "plasma frequency and Fermi velocity", "method": {"name": "r²SCAN", "program": "The DFT code and BoltzTraP2 26.3.1", "known_error": "In our tests on 28 metals, its plasma frequencies missed the measured ones by 13% in the median and were mostly too high, most of all in the magnets Fe and FeSn, at 1.7 and 2.6 times the measured."}, "notes": ["BoltzTraP2 interpolated the bands from 8341 irreducible k-points. The sums over the Fermi surface are at 300 K, without spin–orbit coupling. The plasma frequency is Drude's, unscreened. All electrons are taken to have one mean free path λ, which isn't calculated. Correlations that make electrons heavier are left out.", "These are the figures of the magnetic order that is given, and can change much with that order.", "The remaining notes are on the crystal's structure and ground state.", "r²SCAN puts the magnetic metals Cr, Fe and Co too low in energy beside many of their compounds, so one that has been made can seem unstable, most of all where that element is among its competing phases.", "r²SCAN can give a metal moments that are too large, or that the real one lacks, and can choose the wrong order."], "values": {"plasma_frequency_eV": 4.91, "rms_fermi_velocity_1e5_m_per_s": 4.02, "resistivity_times_mean_free_path_1e-16_ohm_m2": 11.1, "lowest_plasma_frequency_eV": 4.6, "highest_plasma_frequency_eV": 5.18, "resistivity_times_mean_free_path_along_best_axis_1e-16_ohm_m2": 9.97, "resistivity_times_mean_free_path_along_worst_axis_1e-16_ohm_m2": 13.6, "spin_polarisation_of_current_percent": 55}, "structure": {"cell": {"a": 11.457, "b": 3.689, "c": 8.329, "beta": 117.49}, "sites": [["Fe", "4i", 0.3412, 0, 0.005], ["Ni", "2a", 0, 0, 0], ["Ni", "4i", 0.0869, 0, 0.7622], ["Ni", "4i", 0.1665, 0, 0.4988], ["Pt", "2d", 0, 0.5, 0.5], ["Pt", "4i", 0.2516, 0, 0.2395], ["Pt", "4i", 0.4194, 0, 0.7526]], "relaxed_in": "r²SCAN", "starting_structure": "a calculated one from the Alexandria database"}, "ground_state": {"method": "r²SCAN", "program": "dft", "energy_above_hull_meV_per_atom": 46, "magnetic_order": "ferromagnetic"}, "notes_on_the_results": {"notes": ["The plasma frequency is 5.18 eV at 8° from the normal to the bc plane, 4.95 along b and 4.60 at 8° from c, with a root mean square of 4.91.", "The resistivity times λ is 9.97 × 10⁻¹⁶ Ω m² along b, 10.4 along a and 13.6 normal to the ab plane, with a harmonic mean of 11.1.", "The mean plasma frequency is 4.33 eV for the majority spin and 2.33 eV for the minority spin, which add in squares. In these sums the two spins have 0.15 and 0.60 states per eV and atom, with root-mean-square velocities of 7.95 and 2.13 × 10⁵ m/s. With one relaxation time, the current's spin polarisation is 55%, in favour of the majority spin."]}, "run_times": {"this_property": ["r²SCAN single point with band energies, 45 runs (12 atoms, 675 k-points, spin-polarised): from 28 s (bands at 144 k-points) to 3.2 min (bands at 334 k-points) on 16 vCPUs, summing to 59 min.", "BoltzTraP2, band interpolation and Boltzmann transport, 4 runs (12 atoms): from 21 s (18 bands, 144 irreducible k-points) to 70 s (18 bands, 2,886 irreducible k-points) on 4 vCPUs (AMD EPYC), summing to 2.5 min.", "BoltzTraP2, band interpolation and Boltzmann transport (12 atoms, 19 bands, 8,341 irreducible k-points): 3.5 min on 32 vCPUs (AMD EPYC).", "Together these used 18 vCPU-hours."]}}